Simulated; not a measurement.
{"formula": "MnVWO6", "space_group": "P-1", "property": "Bader charges", "method": {"name": "r²SCAN+U (U = 1.7 eV on Mn, 1 eV on V and 3 eV on W), with Bader's analysis of the density", "program": "our DFT code", "known_error": "In our tests on over 100 crystals, our DFT code's and VASP's mean charges of an element differed by 0.01 e in the median, and by about 0.3 e at most, in perchlorates, where our DFT code's match a calculation with all the electrons."}, "notes": ["Sites are numbered by element in the order of the structure's list, and are given only where an element's atoms differ by 0.05 e or more.", "A Bader charge is not an oxidation state: in a salt it's usually smaller, and in an alloy it also counts how the atoms share the space.", "Our own script averages the atoms' charges, and gives any maximum of the density on a bond between two like atoms of a non-metal or metalloid to those atoms.", "The values leave out spin–orbit coupling.", "The remaining notes are on the crystal's structure and ground state.", "In our tests on oxides, the gap in r²SCAN with a U missed measured ones by 0.5 eV on average, and was about as often too wide as too narrow.", "r²SCAN+U can choose the wrong magnetic order, or give one to a crystal that really has none.", "With a U, an order of the d orbitals can distort a crystal far more than it really does."], "values": {"mean_charges_e": {"Mn": 1.66, "V": 2.18, "W": 3.16, "O": -1.17}, "charges_of_unlike_sites_e": {"O1": -1.18, "O2": -1.13, "O3": -1.18, "O4": -1.18, "O5": -1.15, "O6": -1.18}, "mean_basin_volumes_Å3": {"Mn": 10.0, "V": 6.9, "W": 8.6, "O": 12.6}}, "structure": {"cell": {"a": 4.98, "b": 5.038, "c": 9.235, "alpha": 90.3, "beta": 90.58, "gamma": 119.05}, "sites": [["Mn", "1a", 0, 0, 0], ["Mn", "1b", 0, 0, 0.5], ["V", "2i", 0.3302, 0.6701, 0.2309], ["W", "2i", 0.3432, 0.6807, 0.7356], ["O", "2i", 0.0027, 0.3516, 0.3613], ["O", "2i", 0.0076, 0.6412, 0.1377], ["O", "2i", 0.3479, 0.9972, 0.8639], ["O", "2i", 0.355, 0.3594, 0.6387], ["O", "2i", 0.3608, 0.0007, 0.3667], ["O", "2i", 0.3688, 0.3503, 0.1339]], "relaxed_in": "r²SCAN+U (U = 1.7 eV on Mn, 1 eV on V and 3 eV on W)", "starting_structure": "a calculated one from the Alexandria database"}, "ground_state": {"method": "r²SCAN+U", "program": "our DFT code", "energy_above_hull_meV_per_atom": 65, "magnetic_order": "antiferromagnetic"}, "notes_on_the_results": {"notes": ["The remaining notes are on the crystal's structure and ground state.", "The crystal's relaxation began in space group P-31c with 18 atoms in the primitive cell, and didn't keep that symmetry."]}, "run_times": {"this_property": ["Our DFT code, r²SCAN+U single point with Bader charges (36 atoms, 90 k-points, spin-polarised): 95 s on 16 vCPUs (AMD EPYC)."]}}